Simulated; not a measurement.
{"formula": "KCa4(BO3)3", "space_group": "Ama2", "property": "point defect", "of": {"defect": "interstitial H"}, "method": {"name": "HSE06 supercell at one k-point, with the atoms held where r²SCAN left them after a search in PBEsol, and corrected for its size", "program": "VASP 6.6.1, with our DFT code for the band gap and the permittivities, and pydefect 0.10.1 for the correction", "known_error": "Hydrogen's levels were 0.09 eV from measured ones on average in eight semiconductors, though in wide gaps it came out deep where a shallow state is also seen."}, "notes": ["Charges from +1 to −1 were calculated, in a supercell of 102 atoms whose images lie 10.6 Å apart. There, at one mean-value k-point, away from Γ, VASP relaxed eleven defect structures with PBEsol, and then, with r²SCAN, the best at each charge that the defect held. A relaxation stops, often at its first step in the second functional, once it is predicted to gain under 4 meV more in the first or 8 meV in the second, and that gain is counted. One that runs out of steps may have up to 50 meV left. The size correction (after Kumagai and Oba) uses a static permittivity of 9 to 25 by axis.", "Only its likeliest places were calculated, so a lower one may have been missed. Only the nearest neighbours are listed, so longer bonds may be left out.", "The remaining notes are on the crystal's structure and ground state.", "The gap in r²SCAN is typically 20 to 30% too narrow, by our tests."], "caution": "Some of these results are doubtful; see the notes after them.", "structure": {"cell": {"a": 10.602, "b": 11.477, "c": 6.508}, "sites": [["K", "4b", 0.25, 0.0812, 0.0005], ["Ca", "4a", 0, 0, 0.469], ["Ca", "4b", 0.25, 0.3468, 0.2413], ["Ca", "8c", 0.0288, 0.2866, 0.6102], ["B", "4a", 0, 0, 0.8963], ["B", "4b", 0.25, 0.1211, 0.4438], ["B", "4b", 0.25, 0.3267, 0.8184], ["O", "4a", 0, 0, 0.1063], ["O", "4b", 0.25, 0.0342, 0.586], ["O", "4b", 0.25, 0.3523, 0.6134], ["O", "8c", 0.0264, 0.3983, 0.2909], ["O", "8c", 0.1376, 0.1657, 0.3636], ["O", "8c", 0.1379, 0.3087, 0.924]], "relaxed_in": "r²SCAN", "starting_structure": "a measured one from the Crystallography Open Database"}, "values": {"host_band_gap_eV": 6.49, "stable_charges": [1, -1], "transition_levels": [{"charges": "+1/-1", "above_valence_band_eV": 3.87, "below_conduction_band_eV": 2.61}]}, "ground_state": {"method": "r²SCAN", "program": "our DFT code", "energy_above_hull_meV_per_atom": 0, "magnetic_order": "none"}, "notes_on_the_results": {"notes": ["VASP then ran HSE06 on three of the defect's structures and on the perfect cell, with the atoms held. Those are the states that were stable in r²SCAN or might become so, and the hybrid hasn't tested any other charge. The valence-band top is the perfect cell's highest level, moved by r²SCAN's step from its k-point to the true top, and the gap of 6.5 eV is HSE06's by our DFT code.", "As the Fermi level rises through the gap, the defect's charge goes from +1 to −1. (+1/−1) lies 3.87 eV above the valence-band top and 2.61 eV below the conduction-band bottom. It takes more than one electron at once (negative U), and there the charge 0 lies 1.63 eV higher.", "Counting from the valence-band top, the study from r²SCAN's energies, in the same gap, has (+1/−1) at 3.76 eV.", "At a charge of +1, it has 1 O at 1.00 Å. At a charge of −1, it has 1 B at 1.28 Å.", "HSE06 often makes so wide a gap too narrow, by a few tenths of an eV or, in the widest, by over 2 eV, so levels may lie further from one edge or both than is given, and one just inside the true gap may be missed."]}, "run_times": {"this_property": ["Our DFT code, r²SCAN single point (34 atoms, 24 k-points): 20 s on 4 vCPUs (AMD EPYC).", "Our DFT code, HSE06 single point with band energies (34 atoms, 18 k-points, bands at 3 k-points): 2.5 min on 16 vCPUs (AMD EPYC).", "Our DFT code, r²SCAN single point with band energies (34 atoms, 75 k-points, bands at 4 k-points): 12 s on 16 vCPUs (AMD EPYC).", "Our DFT code, r²SCAN DFPT Γ-point phonons, permittivity and Born charges with their ground state (34 atoms, 24 k-points, further k-points of its own for the field's response): 1.7 min on 16 vCPUs (AMD EPYC).", "pydefect, finite-size charge corrections, 13 runs: 2 to 3 s each on 4 vCPUs, summing to 31 s.", "Its runs, timed or not, include those on the perfect crystal, and the semilocal search for the defect's structures."]}}